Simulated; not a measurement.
{"step": "SiO* → O* + Si*", "face": "CoAl(110)", "about": "Part of a survey of atoms and small clusters of C, B, Si and P, some with N or O, which a precursor or co-reactant might leave in the thermal atomic layer deposition of CoAl on itself. The slab was cut from the crystal at rev-vdW-DF2's lattice (a = 2.839 Å), and is 6.2 Å thick, with its lowest 50% of atoms held and Al and Co outermost. It's the face that NiAl and RhAl have lowest in rev-vdW-DF2, and its surface energy is 5% above that of CoAl's own lowest, (210), at the middle of the film's range of chemical potentials. In rev-vdW-DF2's tests of this slab with Cl, CO and an adatom, a finer k-mesh than the energies' moved an energy of adsorption by up to 0.02 eV (0.8%), a wider cell (where the site was the same) by 0.006 eV (0.3%), and more held layers by 0.04 eV (1.9%), where the percentages are of those energies' mean size. The clean slab has no moment in rev-vdW-DF2, but r²SCAN+rVV10 has a magnetic state that is 41 meV an atom lower, which isn't used.", "method": "Plane-wave PAW DFT in our DFT code. rev-vdW-DF2 made the structures and vibrations, from starts that learned potentials proposed, and r²SCAN+rVV10, optB88-vdW and RPBE are single points on those structures. optB88-vdW is close kin to rev-vdW-DF2, so their agreement shows little, and RPBE has no dispersion, so it binds large fragments too weakly. A star marks what is adsorbed. Each fragment is alone in its cell on a clean face, where a film that grows is crowded and rough. Energies are electronic, with no zero-point energy unless they say so. The slab is Al32Co32, with its lowest 32 atoms held, in a cell of 0.91 nm² by 22.5 Å, with a dipole correction. Its k-mesh is 2×2 shifted for structures and 3×3 shifted for energies, which are extrapolated from a Gaussian smearing of 0.2 eV. Each energy had a search for lower electronic states. rev-vdW-DF2's also tested for a magnet, and the other methods have spin only where it found one. Wavenumbers are with the slab held still, so by the reduced mass the stretch of a bond to one of its atoms is too low, by up to about half where that atom is much the lighter. Reactants and products are each at their lowest found, and apart, from runs that aren't among those timed here. Free molecules and solids were relaxed in rev-vdW-DF2 too, in cells and meshes of their own, and each method has one cutoff for them and the slab. Atoms count as bonded within 1.22 times the sum of their covalent radii plus 0.1 Å, and hollows of different stacking aren't told apart.", "search": "The learned potential PET-MAD began 18 scans and 40 guesses with the bonds half made, and refined the lowest, which it also tried at 24 other places. Another learned potential climbed from 32 copies of the lowest tops. DFT tried 1 of the lowest paths, and a lower one may exist. Moves between sites and conformers are taken to be faster than the step. One calculator jumped between all these structures, which is the likely cause of any warning on its trajectory's energy.", "known_errors": ["Against 15 barriers of small molecules on Ru, Rh, Ir and NiAl, derived from measurements (three are those of functionals that match molecular beams, one of them RPBE), the mean absolute error was 0.41 eV (46% of the mean size) in rev-vdW-DF2, 0.50 (55%) in r²SCAN+rVV10, 0.35 (39%) in optB88-vdW and 0.16 (18%) in RPBE. On average rev-vdW-DF2 put the 7 from the gas 0.56 eV (77%) too low, the 5 splittings on the surface 0.29 eV (31%) too low and the 3 recombinations 0.28 eV (22%) too high. In rev-vdW-DF2, 29 differences between them of over 0.2 eV (0.87 on average) were 58% off, and 86% had the right sign. So rev-vdW-DF2 missed our pass mark (0.2 eV and 25%, with differences under 50% off and 85% right in sign). RPBE met it. Trends between faces are barely tested. No measured case had a halogen, a precursor or a large ligand, or was on Mo or a silicide.", "No measured case had B, Si, P, a bare cluster or a C–C scission, and the error in an energy of formation grows with each atom.", "A random 162 steps were searched again on PET-MAD alone, about three times as hard and from another seed. In rev-vdW-DF2 its top was over 0.1 eV lower (about 14% of a typical barrier) in 24, and that much higher in 11. Only 10 of the lower ones were converged saddles that lead to the products, and those were at most 0.5 eV lower.", "As a test of the program alone, VASP made r²SCAN+rVV10 single points on the same structures for 1099 steps of smaller fragments without spin. Its barriers differed from our DFT code's by a mean 0.004 eV (0.6% of their mean size), and by at most 0.03."], "outcome": "The top is a saddle that was converged on DFT's forces, with a negative curvature along its mode. DFT relaxations from its two sides gave the structures before and after it. Those could stop at 0.05 eV/Å, so either may be a shelf and no true minimum.", "top_above_the_reactants_eV": {"rev-vdW-DF2": 0.38, "r²SCAN+rVV10": 0.37, "optB88-vdW": 0.35, "RPBE": 0.42, "range": "0.07 eV, 18% of their mean size (0.03 eV without RPBE)"}, "top_above_the_free_molecule_eV": {"rev-vdW-DF2": -2.4, "r²SCAN+rVV10": -2.86, "optB88-vdW": -2.36, "RPBE": -1.68, "range": "1.18 eV, 51% of their mean size (0.50 eV without RPBE)", "signs": "agree"}, "reaction_energy_eV": {"rev-vdW-DF2": -0.05, "r²SCAN+rVV10": -0.12, "optB88-vdW": -0.08, "RPBE": -0.02, "range": "0.10 eV, of values near zero (0.07 eV without RPBE)", "signs": "too near zero to tell"}, "rates": {"about": "By transition-state theory, at kT/h over the highest in free energy of the top and the two sides, with no tunnelling, diffusion or count of equivalent paths. Where two fragments meet, a constant is per site, and is to be multiplied by both coverages. The adsorbate's atoms vibrate harmonically on a rigid slab, with imaginary modes and those under 50 cm⁻¹ raised to that, which understates the entropy of what is loosely bound.", "°C": [200, 300, 400], "forward": {"rev-vdW-DF2_zero_point_change_to_the_top_eV": -0.02, "rev-vdW-DF2_prefactor_over_the_top_at_300_°C_per_s": "4.3e+12", "log10_rate_constant_per_s": {"rev-vdW-DF2": [8.7, 9.4, 9.9], "r²SCAN+rVV10": [8.9, 9.6, 10.0], "optB88-vdW": [9.1, 9.7, 10.2], "RPBE": [8.4, 9.1, 9.7], "range": [0.7, 0.6, 0.5], "range_without_RPBE": [0.4, 0.3, 0.3]}}, "backward": {"rev-vdW-DF2_zero_point_change_to_the_top_eV": -0.02, "rev-vdW-DF2_prefactor_over_the_top_at_300_°C_per_s": "8.0e+12", "log10_rate_constant_per_s": {"rev-vdW-DF2": [8.5, 9.3, 9.8], "r²SCAN+rVV10": [7.9, 8.8, 9.4], "optB88-vdW": [8.6, 9.3, 9.9], "RPBE": [8.4, 9.2, 9.8], "range": [0.7, 0.5, 0.5], "range_without_RPBE": [0.7, 0.5, 0.5]}}, "from_the_gas": {"about": "Of an ideal gas that is trapped at every collision, and then either leaves or takes this step, on 15 sites a nm².", "collisions_per_site_and_s_at_10_Pa": [12000.0, 11000.0, 10000.0], "log10_chance_per_collision": {"rev-vdW-DF2": [0.0, 0.0, 0.0], "r²SCAN+rVV10": [0.0, 0.0, 0.0], "optB88-vdW": [0.0, 0.0, 0.0], "RPBE": [0.0, 0.0, 0.0], "range": [0.0, 0.0, 0.0], "range_without_RPBE": [0.0, 0.0, 0.0]}}}, "in_rev-vdW-DF2": {"apart": {"SiO*": "O to 1 Al and 1 Co; Si to 2 Al and 2 Co", "O*": "O to 2 Al and 1 Co", "Si*": "Si to 2 Al and 2 Co"}, "along_the_path": {"before": {"eV_against_the_top_on_the_structures_mesh": -0.37, "parting_O1–Si2_Å": 1.76, "bonded": "O to 2 Al and 1 Co; Si to 2 Al and 2 Co"}, "top": {"eV_against_the_top_on_the_structures_mesh": 0.0, "parting_O1–Si2_Å": 2.6, "bonded": "O to 2 Al; Si to 2 Al and 2 Co"}, "after": {"eV_against_the_top_on_the_structures_mesh": -0.33, "parting_O1–Si2_Å": 3.17, "bonded": "O to 2 Al and 1 Co; Si to 2 Al and 2 Co"}}, "at_the_top": {"bonds_to_the_slab_Å": {"O1–Al(s)": [1.82, 1.82], "Si2–Co(s)": [2.19, 2.3], "Si2–Al(s)": [2.64, 2.78]}, "bader_charge_e": -1.29, "bader_charges_e": {"O1": -1.49, "Si2": 0.2}, "work_function_eV": {"clean": 5.0, "with_it": 5.04}, "d_band_centre_of_the_bonded_atoms_when_clean_eV": -0.72, "largest_move_of_a_slab_atom_Å": 0.13, "wavenumbers_cm-1": "155i 159 185 310 416 515", "structure_Å": "O1 0.00 0.00 1.02; Si2 -0.81 2.39 1.64; Al(s) -0.82 -1.28 0.04; Al(s) 0.97 1.09 -0.06; Al(s) -2.51 3.45 -0.08; Co(s) 0.03 3.39 -0.12; Co(s) -1.62 1.14 -0.12"}}, "notes": ["No barrier was sought between the gas and its adsorbed state."], "run_times": ["a search for a fragment's poses with the learned potential PET-MAD (66 atoms): 341 s on 16 vCPUs (AMD EPYC).", "a search for a step's saddles with the learned potential PET-MAD (66 atoms): 317 s on 16 vCPUs (AMD EPYC).", "rev-vdW-DF2 search for a saddle and its ends in our DFT code, with the learned potential PET-MAD choosing the steps (66 atoms): 186 s on 16 vCPUs (AMD EPYC).", "rev-vdW-DF2 relaxation of a slab in our DFT code (64 atoms): 17 s on 16 vCPUs (AMD EPYC).", "rev-vdW-DF2 single point on a slab in our DFT code, with a search for lower electronic states, 3 runs (64 to 66 atoms): 11 to 300 s each on 16 vCPUs (AMD EPYC).", "r²SCAN+rVV10 single point on a slab in our DFT code, with a search for lower electronic states, 2 runs (64 to 66 atoms): 62 to 87 s each on 16 vCPUs (AMD EPYC).", "optB88-vdW single point on a slab in our DFT code, with a search for lower electronic states, 2 runs (64 to 66 atoms): 23 to 38 s each on 16 vCPUs (AMD EPYC, Intel Xeon).", "RPBE single point on a slab in our DFT code, with a search for lower electronic states, 2 runs (64 to 66 atoms): 15 to 35 s each on 16 vCPUs (AMD EPYC, Intel Xeon).", "searches for saddles and their ends with a learned potential, and not DFT (66 atoms): 8 s on one shared H100.", "rev-vdW-DF2 force constants of an adsorbate by finite differences in our DFT code (66 atoms): 99 s on 16 vCPUs (AMD EPYC)."]}